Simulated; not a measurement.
{"formula": "Sr3Tl5", "space_group": "Cmcm", "property": "surface energy and work function", "of": {"face": "(0 0 1)", "terminations": ["Tl, with 2 Sr at 0.51 Å beneath it as cut", "SrTl3, with Tl at 2.27 Å beneath it as cut"]}, "method": {"name": "r²SCAN on a slab", "program": "dft", "known_error": "In our r²SCAN tests, work functions were 0.2 eV too low on average and up to 0.7 (37 faces of 16 crystals), and five elements' mean surface energies within 21% of measurement; compounds' are untested."}, "notes": ["The surface stress is rough: in our test on one face of a metal, it went from 0.8 to 1.9 N/m with the mesh and the thickness.", "The cut breaks 17.2 Sr–Tl (3.37 to 3.65 Å) and 6.4 Tl–Tl (3.15 to 3.52 Å) bonds per nm², for the two new faces together.", "The slab's two sides differ, so its energy and stress are their means, and any pair of numbers is in the order of the terminations.", "The slab is bare and stoichiometric. A learned potential (PET-OMat) chose its cut and starting positions, from which r²SCAN relaxed it, with its middle held. A reconstruction may have been missed, and no other thickness was tried.", "The values leave out spin–orbit coupling."], "values": {"mean_surface_energy_J_per_m2": 0.59, "work_function_eV": [3.23, 3.4], "mean_tensile_surface_stress_averaged_over_directions_N_per_m": 0.8, "outer_atoms_move_out_from_slab_middle_A": [{"Tl": -0.02}, {"Sr": 0.09, "Tl": {"least": 0.0, "greatest": 0.24}}]}, "structure": {"cell": {"a": 10.666, "b": 8.729, "c": 11.117}, "sites": [["Sr", "4c", 0, 0.1108, 0.25], ["Sr", "8e", 0.2917, 0, 0], ["Tl", "4c", 0, 0.497, 0.25], ["Tl", "8f", 0, 0.1949, 0.5456], ["Tl", "8g", 0.2029, 0.7718, 0.25]], "relaxed_in": "r²SCAN", "starting_structure": "a calculated one from the Materials Project", "slab": {"atoms": 16, "thickness_A": 11.1, "surface_cell": {"a": 6.89, "b": 6.89, "gamma": 101.4}}}, "ground_state": {"method": "r²SCAN", "program": "dft", "energy_above_hull_meV_per_atom": 22, "magnetic_order": "none"}, "notes_on_the_results": {"notes": ["Another cut of this face gives 0.62 J/m², as the mean of its two sides."]}, "run_times": {"this_property": ["The learned potential PET-OMat, first guess at the structure, which DFT may not use (16 atoms): 9 s on 4 vCPUs (Intel Xeon).", "The learned potential PET-OMat, screening and relaxations of candidate slabs, 3 runs (at most 112 atoms): from 45 s (1 face) to 6.9 min (13 faces) on 16 vCPUs (AMD EPYC), summing to 9.2 min.", "r²SCAN relaxation in a fixed cell, 5 runs (cell with vacuum): from 28 s (16 atoms, 36 k-points, 5 steps) to 4.0 min (32 atoms, 18 k-points, 12 steps) on 16 vCPUs (AMD EPYC), summing to 9.2 min.", "r²SCAN single point, 9 runs: from 22 s (16 atoms, 64 k-points, cell with vacuum) to 93 s (32 atoms, 32 k-points, cell with vacuum) on 16 vCPUs (AMD EPYC), summing to 7.5 min.", "Together these used 6.9 vCPU-hours.", "These runs were for 5 cuts of its faces together."]}}